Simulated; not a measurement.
{"formula": "C2H8Cl2CuN4", "space_group": "C2/c", "property": "relaxed structure and formation energy", "method": {"name": "r²SCAN+rVV10", "program": "dft", "known_error": "On molecular and organic crystals with hydrogen in our tests, none with a Hubbard U, it put 14 formation energies 0.1 eV per atom below their measured enthalpies, and made volumes 5% too small, on average. Its competing phases and elements may have used any of our builds. Put on one zero, their energies agreed within 0.13 meV per atom in nine of ten, but about one magnetic run in fifty ended in another state."}, "notes": ["The hull is built from a list of measured and predicted phases of these elements, in the same method. Most of those were relaxed by a learned potential and then loosely by DFT, which in a few left the potential's cell as it was.", "In our tests the cohesive energies of 22 transition metals missed by 0.4 eV per atom on average, and a compound carries its elements' errors in proportion.", "The formation energy leaves out zero-point energy, which matters with so much hydrogen, and in our tests those of compounds rich in N–H bonds lay 0.06 to 0.19 eV per atom below their measured enthalpies.", "An organic compound can lie far above the hull and still keep, since its bonds change only over high barriers.", "The groups are judged by their atoms' distances, and leave out bonds to metals.", "A label such as C1 counts that element's sites, in the structure's order.", "The formation energy is relative to fcc Cu, graphite, N₂ molecules, H₂ molecules and Cl₂ molecules.", "Our list of phases has no other structure of this formula, so none was compared.", "r²SCAN makes azides too stable beside N₂. In our tests without dispersion, 11 metal azides all came out below their measured formation enthalpies (Gray and Waddington, 1956, Proc. R. Soc. Lond. A 235, 106), by 0.5 to 1.1 eV for each N₃ group. So an azide can seem stable though the real one would release energy by giving off N₂.", "r²SCAN binds monovalent Cu in halides too weakly against divalent Cu and the metal, by 0.3 to 0.5 eV for each Cu atom in our tests against measurement. So it makes the real CuCl, CuBr and CuI unstable, and halides with less Cu too stable.", "Without a U, the gap in r²SCAN+rVV10 of a compound with moments on an open d shell can be several times too narrow.", "r²SCAN+rVV10 can choose the wrong magnetic order, or give one to a crystal that really has none."], "structure": {"cell": {"a": 14.855, "b": 10.998, "c": 10.571, "beta": 120.42}, "sites": [["Cu", "8f", 0.0349, 0.1067, 0.4346], ["C", "8f", 0.1516, 0.4791, 0.8155], ["C", "8f", 0.235, 0.3637, 0.2401], ["N", "8f", 0.0425, 0.0746, 0.9604], ["N", "8f", 0.0827, 0.148, 0.9189], ["N", "8f", 0.1212, 0.2165, 0.8801], ["N", "8f", 0.1752, 0.3902, 0.3142], ["H", "8f", 0.1051, 0.469, 0.8678], ["H", "8f", 0.1088, 0.4455, 0.7033], ["H", "8f", 0.1063, 0.3419, 0.2621], ["H", "8f", 0.1871, 0.3881, 0.1249], ["H", "8f", 0.1938, 0.0822, 0.7096], ["H", "8f", 0.2248, 0.4299, 0.8777], ["H", "8f", 0.2159, 0.3598, 0.4208], ["H", "8f", 0.2538, 0.2674, 0.2516], ["Cl", "8f", 0.0385, 0.31, 0.4629], ["Cl", "8f", 0.1441, 0.1049, 0.3439]], "relaxed_in": "r²SCAN+rVV10", "before_relaxation": {"source": "a measured one from the Crystallography Open Database", "space_group": "C2/c", "cell": {"a": 15.348, "b": 11.089, "c": 10.729, "beta": 119.73}, "sites": [["Cu", "8f", 0.0341, 0.1059, 0.4363], ["C", "8f", 0.1482, 0.4789, 0.8123], ["C", "8f", 0.2303, 0.3661, 0.2392], ["N", "8f", 0.0438, 0.073, 0.9648], ["N", "8f", 0.0832, 0.1447, 0.924], ["N", "8f", 0.1205, 0.2121, 0.8866], ["N", "8f", 0.1737, 0.3929, 0.314], ["H", "8f", 0.1062, 0.4697, 0.8545], ["H", "8f", 0.1133, 0.4504, 0.715], ["H", "8f", 0.118, 0.3521, 0.2713], ["H", "8f", 0.1911, 0.389, 0.1402], ["H", "8f", 0.2079, 0.0894, 0.7167], ["H", "8f", 0.2087, 0.4331, 0.8663], ["H", "8f", 0.2164, 0.3709, 0.4166], ["H", "8f", 0.2446, 0.2814, 0.2456], ["Cl", "8f", 0.0367, 0.3077, 0.4622], ["Cl", "8f", 0.1406, 0.1058, 0.3465]]}}, "values": {"formation_energy_eV_per_atom": -0.226, "energy_above_hull_meV_per_atom": 278, "cohesive_energy_eV_per_atom": 3.76, "band_gap_eV": 1.37, "gap_is_direct": true, "least_direct_gap_eV": 1.37, "density_g_per_cm3": 1.99, "volume_Å3_per_atom": 10.95, "magnetic_order": "antiferromagnetic", "kind_of_order_is_decided_in_this_method": true, "net_moment_μB_per_formula_unit": 0.0, "covalent_groups_of_non_metals_per_formula_unit": {"C2H8N": 1, "N3": 1}, "dimensions_of_bonding": 1, "is_polar": false, "nearest_neighbours_Å": {"N–H": 1.03, "C–H": 1.09, "N–N": 1.14, "Cu–N": 1.99, "Cu–Cl": 2.25}, "neighbours": {"Cu": "2 N at 1.99 and 2.01 Å (76° apart) and 3 Cl (1 at 2.25, 1 at 2.26 and 1 at 2.80 Å) [CuN₂Cl₃ square pyramid]", "C1 and C2": "3 H at 1.09 Å and 1 N at 1.48 Å", "N1": "1 N at 1.21 Å and 2 Cu at 1.99 and 2.01 Å", "N2": "2 N at 1.14 and 1.21 Å (179° apart)", "N3": "1 N at 1.14 Å", "N4": "2 H at 1.03 Å (107° apart) and 2 C at 1.48 Å (C–N–C 114°)", "H1, H2, H4, H5, H6 and H8": "1 C at 1.09 Å", "H3 and H7": "1 N at 1.03 Å, facing 1 Cl at 2.29 to 2.33 Å (N–H···Cl 142 to 146°)", "Cl1": "1 Cu at 2.25 Å", "Cl2": "2 Cu at 2.26 and 2.80 Å (87° apart)"}, "shortest_distances_of_other_pairs_Å": {"Cu–Cu": 3.15}, "lowest_mixture_of_other_formulas": [{"formula": "NH4Cl", "space_group": "P-43m", "share_of_atoms": 0.706, "formation_energy_eV_per_atom": -0.706, "structure_is_from": "the Materials Project"}, {"formula": "N2", "space_group": "P4_2/mnm", "share_of_atoms": 0.118, "formation_energy_eV_per_atom": -0.047, "structure_is_from": "the Materials Project"}, {"formula": "C", "share_of_atoms": 0.118}, {"formula": "Cu", "share_of_atoms": 0.059}], "energy_above_that_mixture_meV_per_atom": 278}, "measured": ["Measured at 298 K: a = 15.348 Å, b = 11.089 Å, c = 10.729 Å and β = 119.73° (Zhang et al., Acta Crystallographica E, 2011; COD 2233036). The relaxed volume is 6.1% smaller. In the measured cell, the relaxed fractional coordinates put every atom but H within 0.09 Å of its measured place, and every H within 0.22 Å. A measured place of H is often rough, above all where it was found with X-rays, which hardly see H and put it too near the atom that it is bonded to.", "Measured: volume 11.66 Å³/atom (298 K, diffraction)."], "notes_on_the_results": {"notes": ["DFT reaches this structure both by itself and after a learned potential has taken the relaxation's first steps. No distortion of lower symmetry was looked for, except any that an order of spins or orbitals brings, so the crystal may be unstable against one.", "Its volume ends 6% smaller than in the measured structure from which it began. The calculation leaves out thermal and zero-point expansion.", "Through its 2 N and 3 Cl, Cu shares edges with 2 Cu. That count leaves out C.", "The strongest bonds, judged by their lengths, form chains and separate C₂H₈N groups, and the shortest contact between those is H–Cl at 2.29 Å. Between atoms other than H it is C–N at 3.05 Å.", "The band gap is direct, at the zone-boundary point k = (1, 0, −0.5). The valence bands are as high at a point near k = (0.54, 0, 0.21), to within 0.01 eV. Here k is in the reciprocal axes of the conventional cell."]}, "run_times": {"relaxation_and_ground_state": ["The learned potential PET-MAD, first guess at the structure, which DFT may not use (68 atoms): 33 s on 4 vCPUs (AMD EPYC).", "r²SCAN+rVV10 single point, 15 runs: from 9 s (68 atoms, 18 k-points, light settings) to 47 s (68 atoms, 4×4×4 k-mesh, spin-polarised) on 16 vCPUs (AMD EPYC), summing to 6.5 min.", "r²SCAN+rVV10 relaxation, 7 runs (68 atoms): from 35 s (12 k-points, spin-polarised, 7 steps) to 4.0 min (36 k-points, spin-polarised, 9 steps) on 16 vCPUs (AMD EPYC), summing to 11 min.", "r²SCAN+rVV10 single point with band energies, 3 runs (68 atoms, 60 k-points, spin-polarised): from 82 s (bands at 15 k-points) to 2.0 min (bands at 38 k-points) on 16 vCPUs (AMD EPYC), summing to 5.2 min.", "Together these used 6.1 vCPU-hours."]}}